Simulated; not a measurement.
{"formula": "Y2W3O12", "space_group": "Pbcn", "property": "lattice thermal conductivity", "of": {"temperature_K": 300}, "method": {"name": "the phonons' Boltzmann equation with three-phonon, four-phonon and isotope scattering, and wave-like tunnelling between branches, on forces from r²SCAN", "program": "The DFT code, phono3py 4.13 and FourPhonon 1.3, with our own scripts for the force constants", "known_error": "In our tests near 300 K, some in PBEsol, crystals that were too anharmonic for this method or had imaginary modes came out at 0.3 to 4 times the measured value."}, "notes": ["The crystal is taken as perfectly ordered, and any mixing of its elements on one kind of site, as in a solid solution, would usually lower the conductivity, and greatly if their masses differ widely.", "An element's sites are numbered in the order in which the structure lists them.", "Wavevectors q are in the reciprocal axes of the conventional cell.", "The values leave out spin–orbit coupling.", "The remaining notes are on the crystal's structure and ground state.", "A real form can lie above another if it is made at high pressure or temperature. DFT can also misrank two forms, as r²SCAN puts rutile above anatase, and hcp Co above bcc.", "In a wide-gap oxide of Ti, V, Nb, Ta, Mo or W, the gap in r²SCAN is typically 0 to 15% below the measured edge of absorption, by our tests."], "caution": "Some of these results are doubtful; see the notes after them.", "values": {"conductivity_W_per_m_K": null}, "structure": {"cell": {"a": 14.05, "b": 10.05, "c": 10.158}, "sites": [["Y", "8d", 0.1179, 0.2508, 0.032], ["W", "4c", 0, 0.5256, 0.25], ["W", "8d", 0.143, 0.1085, 0.3844], ["O", "8d", 0.0329, 0.1802, 0.431], ["O", "8d", 0.0616, 0.3727, 0.8646], ["O", "8d", 0.0831, 0.4232, 0.1662], ["O", "8d", 0.139, 0.0658, 0.9121], ["O", "8d", 0.1627, 0.1394, 0.2145], ["O", "8d", 0.236, 0.18, 0.4794]], "relaxed_in": "r²SCAN", "starting_structure": "a calculated one from the Materials Project"}, "ground_state": {"method": "r²SCAN", "program": "dft", "energy_above_hull_meV_per_atom": 17, "magnetic_order": "none"}, "notes_on_the_results": {"notes": ["The conductivity isn't settled, since the calculation gives its phonons a mean width of 29.5% of their frequencies, counting none as over 100%, which is too wide for the method, whose limit is 8%. That width may be the method's error, since the crystal has stiff bonds, with phonons up to 1015 cm⁻¹, and where such bonds swing, as in a molecular ion, this method can overstate four-phonon scattering. Without four-phonon scattering, whose calculated rates are unsure once they are so high, the mean width would be 7.4%. The fitted force constants give no imaginary phonon.", "The solution itself came to 0.67 W/(m K), as a mean over directions. That and the figures below may be far off, and count as no values. In our tests, crystals that were too anharmonic mostly came out at 0.4 to 0.9 times their measured conductivities, but CuI at 4 times. The force constants were fitted to the forces in 36 randomly displaced supercells, with Born charges found by perturbation theory with r²SCAN.", "By direction, the solution came to 0.63 W/(m K) along a, 0.69 along b and 0.68 along c.", "The heat capacity is 1.49 MJ/(m³ K). In displacements as large as classical thermal motion's, the cubic forces are 14% of the harmonic ones. The strongest bonds set that figure, which says little of a loosely held atom. Over all the modes, most of which carry little heat, the phonons' widths are on average 29.5% of their frequencies, and would be 7.4% without four-phonon scattering. Four-phonon collisions make 58% of the scattering of those that carry the heat.", "Half of the heat is carried by phonons below 118 cm⁻¹, and nine tenths below 241, in a spectrum that reaches 1015 and whose widest gap runs from 366 to 832. Half is carried by free paths of over 0.34 nm, in modes that hold 5.2% of the heat capacity. Half is carried by phonons that are faster than 1.4 km/s, and half by those that live longer than 0.27 ps. These medians follow whichever modes still carry the heat, so more scattering can raise them.", "By frequency, in steps of 50 cm⁻¹ from zero, the shares of the heat are 33, 14, 8, 21, 16, 2 and 4%, with 2% above 350. By branch, counted from the lowest at each wavevector, the first 6 carry 8, 11, 4, 3, 1 and 1%, and the other 198 together 73%.", "These are the 8 modes with the largest shares of the heat on this mesh of 75 wavevectors, each with its number of equivalent wavevectors, its frequency, speed and lifetime, and their joint share: branch 2 at q = (0, 1/5, 0), ×2, 16 cm⁻¹, 2.0 km/s, 3.0 ps, 2.7%; branch 2 at q = (0, 0, 1/5), ×2, 15 cm⁻¹, 2.1 km/s, 2.4 ps, 2.4%; branch 2 at q = (1/3, 0, 0), ×2, 14 cm⁻¹, 1.7 km/s, 2.6 ps, 2.2%; branch 2 at q = (1/3, 0, 1/5), ×4, 21 cm⁻¹, 1.8 km/s, 1.2 ps, 1.8%; branch 1 at q = (0, 0, 1/5), ×2, 10 cm⁻¹, 1.4 km/s, 4.1 ps, 1.6%; branch 4 at q = (1/3, 0, 2/5), ×4, 26 cm⁻¹, 2.3 km/s, 0.97 ps, 1.4%; branch 1 at q = (0, 1/5, 1/5), ×4, 16 cm⁻¹, 1.6 km/s, 1.1 ps, 1.2%; branch 66 at q = (1/3, 2/5, 2/5), ×8, 164 cm⁻¹, 3.3 km/s, 0.18 ps, 1.1%. The modes nearest Γ also stand for the longer waves that the mesh misses, so their shares, and those of the lowest frequencies, depend on the mesh. The four-phonon rates are sampled at random, so the lifetime and share of a mode that is scattered mostly that way can be far off.", "It would be 25% higher without four-phonon scattering, the same with one isotope of each element, and the same by relaxation times. Tunnelling between modes gives 91% of it, or 0.61 W/(m K), which is left out of the shares of the heat above. In grains of 100 nm, whose walls scatter every phonon, it is 0.67 W/(m K), or 100% as much. Of the heat in those grains, tunnelling aside, half is carried below 121 cm⁻¹ and nine tenths below 241, and the lowest three branches carry 21%. With the bulk crystal's tunnelling, the conductivity within such a grain is 0.63 W/(m K) along a, 0.69 along b and 0.68 along c. Tunnelling isn't calculated again for the mean values without four-phonon scattering, with one isotope of each element and in grains, but is held at 0.61 W/(m K).", "By the fitted force constants, the lowest optical mode at Γ is 28 cm⁻¹, with 59% of its kinetic energy on O (13% on O3 and 12% on O4) and 39% on W (32% on W1); and the lowest mode of the waves that double the cell, at q = (1/2, 0, 1/2), is 14 cm⁻¹, with 52% of its kinetic energy on W (32% on W2 and 20% on W1), 36% on O and 12% on Y. Under 40 cm⁻¹ the fit can be off by tens of cm⁻¹, and can hide a weak instability.", "At 300 K its phonons are strongly damped. Heat then also shifts their frequencies, which is left out, and can change the value by a third or more. The widths and the four-phonon share may be too high, and the conductivity too low, since the crystal has stiff bonds, with phonons up to 1015 cm⁻¹, and where such bonds swing, as in a molecular ion, this method can overstate four-phonon scattering.", "A separate calculation of its harmonic spectrum, by frozen waves, found no imaginary mode at its own wavevectors.", "The remaining notes are on the crystal's structure and ground state.", "The crystal lies 17 meV per atom above another structure of this formula, one built by analogy in space group C2/c."]}, "run_times": {"this_property": ["Drawing of randomly displaced supercells: 7 s on 4 vCPUs (AMD EPYC).", "r²SCAN single point, 40 runs: from 25 s (204 atoms, 1 k-point) to 2.7 min (340 atoms, 2 k-points) on 16 vCPUs, summing to 45 min.", "r²SCAN DFPT permittivity and Born charges with their ground state (68 atoms, 8 k-points, further k-points of its own for the field's response): 88 s on 16 vCPUs (AMD EPYC).", "phono3py and FourPhonon, phonon Boltzmann transport with three-phonon scattering and randomly sampled four-phonon processes, after a fit of force constants to given forces (68 atoms, 75 three-phonon q-points): 19 min on 16 vCPUs (AMD EPYC).", "Together these used 18 vCPU-hours."]}}